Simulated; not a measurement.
{"formula": "ScPd3Au3", "space_group": "R-3", "property": "orbital make-up of the electronic states", "method": {"name": "r²SCAN, with Löwdin's projections of the states", "program": "our DFT code", "known_error": "In our tests on 61 crystals, our DFT code and VASP agreed within 0.05 eV on a centre and 1 point on a share nine times in ten, but another choice of orbitals often changes a share by 10 to 60% of itself, and typically moves a centre by 0.1 eV, or by 0.3 for an early metal's d and 0.7 for a metal's p."}, "notes": ["Our DFT code projects the states on free atoms' orbitals, made orthogonal by Löwdin's method, and our own script averages over energy, so counts and shares are approximate.", "A shell's centre is the mean energy of the middle 80% of its filled states, over all its element's atoms, and its marks are the means around their 10% and 90% points. Its count includes its share of the bonds, so a formally empty shell has one too.", "Energies are from the Fermi level, and states are counted down to −12 eV, or −17 for Sc 3d. A shell may have gaps between its marks, so its centre is a mean and needn't be a level. Weight in a distant band can pull a mark far out, and the centre too.", "Densities of states are of both spins, and are converged to about 5%, except beside narrow peaks and in dips. Those at the Fermi level are averaged over about 0.1 eV, so beside a steep edge they take in its tail.", "The d shell of Sc is wide enough to take in part of the neighbours' states, so its weight in the filled states and at the Fermi level can be too high.", "These states are calculated without spin–orbit coupling, which would split Au 5d."], "caution": "Some of these results are doubtful; see the notes after them.", "structure": {"cell": {"a": 7.544, "c": 14.144}, "sites": [["Sc", "6c", 0, 0, 0.237], ["Pd", "18f", 0.0466, 0.2391, 0.9182], ["Au", "18f", 0.0433, 0.2416, 0.4165]], "relaxed_in": "r²SCAN", "starting_structure": "a calculated one from the Alexandria database"}, "values": {"filled_shells": {"Sc 3d": {"electrons_per_atom": 1.7, "centre_eV": -2.98, "lower_mark_eV": -5.7, "upper_mark_eV": -0.5}, "Pd 4d": {"electrons_per_atom": 9.4, "centre_eV": -2.64, "lower_mark_eV": -4.9, "upper_mark_eV": -1.1}, "Au 5d": {"electrons_per_atom": 9.7, "centre_eV": -4.54, "lower_mark_eV": -6.1, "upper_mark_eV": -2.2}}, "states_at_the_fermi_level_per_eV_per_atom": 0.46, "mean_states_per_eV_per_atom_in_ranges_from_the_fermi_level": {"−1.5 to 0 eV": 0.83, "−0.3 to 0 eV": 0.43, "0 to 0.3 eV": 0.49, "0 to 1.5 eV": 0.39}, "shares_at_the_fermi_level_percent": {"Pd 4d": 27, "Sc 3d": 21, "Au 5d": 10, "the rest": 42}, "states_at_the_fermi_level_per_eV_per_atom_of_its_element": {"Sc 3d": 0.67, "Pd 4d": 0.29, "Au 5d": 0.11}}, "ground_state": {"method": "r²SCAN", "program": "our DFT code", "energy_above_hull_meV_per_atom": 60, "magnetic_order": "none"}, "notes_on_the_results": {"notes": ["Within 1.5 eV of the Fermi level the density of states, per eV and atom and averaged over about 0.1 eV, is highest (2.05) at −1.45 eV. Within 1.5 eV of the Fermi level it is lowest (0.30) at −0.50 eV.", "The rest of the states lies in shells that aren't named, such as most elements' outer s, or in no orbital, as between the atoms. At the Fermi level it is so large that the named shells are a poor description. Most metals' empty p shells aren't projected on, so their neighbours' counts and shares take in part of that weight."]}, "run_times": {"this_property": ["Our DFT code, r²SCAN single point with density of states (14 atoms, 6×6×6 k-mesh, 11×11×11 k-mesh for the density of states): 67 s on 16 vCPUs (Intel Xeon)."]}}